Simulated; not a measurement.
{"formula": "NaMnGe2O6", "space_group": "C2/c", "property": "infrared spectrum", "method": {"name": "r²SCAN+U (U = 1.7 eV on Mn), from the harmonic vibrations at Γ and the Born charges, with those charges from Berry phases, and with the electronic permittivity in HSE06", "program": "dft", "known_error": "In our tests of r²SCAN on 200 measured infrared and Raman lines of 41 crystals, half of the frequencies were within 1.6% and nine in ten within 7%, soft ones worst, but no intensity was compared with a measurement; none of those tests was on a magnet."}, "notes": ["In our tests HSE06's electronic permittivity was 5% below the measured one in MnO, and 7 to 25% below PBEsol+U's in four oxides.", "By symmetry, the optical modes are 14Ag + 16Bg, seen in Raman spectra alone; and 13Au + 14Bu, seen in infrared spectra alone.", "Only a few kinds of bond are examined in naming a mode's motion, so it may also stretch others.", "The lines are at their harmonic, transverse frequencies. Stability away from Γ wasn't calculated. Intensities are areas, averaged over directions and for a mole of the formula as it's written. A relative one has the largest as 100, and is null where symmetry forbids the line. Brackets give the direction of the field that is absorbed. Only the main shares of the kinetic energy are given.", "The remaining notes are on the crystal's structure and ground state.", "In our tests on oxides, the gap in r²SCAN with a U missed measured ones by 0.5 eV on average, and was about as often too wide as too narrow.", "r²SCAN+U can choose the wrong magnetic order, or give one to a crystal that really has none."], "caution": "Some of these results are doubtful; see the notes after them.", "values": {"infrared_active_lines": 27, "strongest_line_cm-1": 727, "its_intensity_km_per_mol": 1363, "total_intensity_km_per_mol": 6948, "highest_polar_longitudinal_frequency_cm-1": 934, "lines": [{"frequency_cm-1": 90, "symmetry": "Ag", "relative_intensity": null, "raman_active": true, "kinetic_energy": "Ge 50%, O 48%"}, {"frequency_cm-1": 112, "symmetry": "Bu (⊥ b)", "relative_intensity": 0, "raman_active": false, "kinetic_energy": "O 46%, Mn 22%, Na 17%"}, {"frequency_cm-1": 112, "symmetry": "Bg", "relative_intensity": null, "raman_active": true, "kinetic_energy": "Ge 54%, O 26%, Na 19%"}, {"frequency_cm-1": 112, "symmetry": "Ag", "relative_intensity": null, "raman_active": true, "kinetic_energy": "O 72%, Ge 27%"}, {"frequency_cm-1": 127, "symmetry": "Bg", "relative_intensity": null, "raman_active": true, "kinetic_energy": "Na 76%"}, {"frequency_cm-1": 133, "symmetry": "Bg", "relative_intensity": null, "raman_active": true, "kinetic_energy": "O 37%, Mn 33%, Ge 26%"}, {"frequency_cm-1": 146, "symmetry": "Bu (⊥ b)", "relative_intensity": 2, "raman_active": false, "kinetic_energy": "Na 53%, O 22%, Mn 16%"}, {"frequency_cm-1": 161, "symmetry": "Ag", "relative_intensity": null, "raman_active": true, "kinetic_energy": "Ge 51%, Na 26%, O 22%"}, {"frequency_cm-1": 170, "symmetry": "Ag", "relative_intensity": null, "raman_active": true, "kinetic_energy": "Ge 40%, Mn 35%, O 19%"}, {"frequency_cm-1": 170, "symmetry": "Bu (⊥ b)", "relative_intensity": 7, "raman_active": false, "kinetic_energy": "Na 67%, O 25%"}, {"frequency_cm-1": 170, "symmetry": "Au (∥ b)", "relative_intensity": 2, "raman_active": false, "kinetic_energy": "O 50%, Ge 38%"}, {"frequency_cm-1": 181, "symmetry": "Bg", "relative_intensity": null, "raman_active": true, "kinetic_energy": "Na 70%"}, {"frequency_cm-1": 198, "symmetry": "Bu (⊥ b)", "relative_intensity": 4, "raman_active": false, "kinetic_energy": "Mn 36%, O 35%, Ge 19%"}, {"frequency_cm-1": 204, "symmetry": "Au (∥ b)", "relative_intensity": 4, "raman_active": false, "kinetic_energy": "Na 42%, O 37%, Ge 20%"}, {"frequency_cm-1": 214, "symmetry": "Bg", "relative_intensity": null, "raman_active": true, "kinetic_energy": "Mn 49%, O 25%, Ge 18%"}, {"frequency_cm-1": 224, "symmetry": "Au (∥ b)", "relative_intensity": 0, "raman_active": false, "kinetic_energy": "O 47%, Ge 29%"}, {"frequency_cm-1": 228, "symmetry": "Bu (⊥ b)", "relative_intensity": 6, "raman_active": false, "kinetic_energy": "O 62%, Ge 26%"}, {"frequency_cm-1": 233, "symmetry": "Bg", "relative_intensity": null, "raman_active": true, "kinetic_energy": "O 57%, Mn 31%"}, {"frequency_cm-1": 242, "symmetry": "Bu (⊥ b)", "relative_intensity": 5, "raman_active": false, "kinetic_energy": "O 35%, Na 31%, Ge 27%"}, {"frequency_cm-1": 244, "symmetry": "Au (∥ b)", "relative_intensity": 1, "raman_active": false, "kinetic_energy": "O 46%, Ge 33%, Na 20%"}, {"frequency_cm-1": 247, "symmetry": "Ag", "relative_intensity": null, "raman_active": true, "kinetic_energy": "Na 54%, O 27%, Ge 18%"}, {"frequency_cm-1": 253, "symmetry": "Bg", "relative_intensity": null, "raman_active": true, "kinetic_energy": "O 46%, Ge 37%"}, {"frequency_cm-1": 269, "symmetry": "Bg", "relative_intensity": null, "raman_active": true, "kinetic_energy": "O 83%"}, {"frequency_cm-1": 275, "symmetry": "Bu (⊥ b)", "relative_intensity": 49, "raman_active": false, "kinetic_energy": "O 57%, Mn 23%, Ge 20%"}, {"frequency_cm-1": 278, "symmetry": "Ag", "relative_intensity": null, "raman_active": true, "kinetic_energy": "O 85%"}, {"frequency_cm-1": 291, "symmetry": "Au (∥ b)", "relative_intensity": 0, "raman_active": false, "kinetic_energy": "O 49%, Ge 22%, Mn 15%"}, {"frequency_cm-1": 292, "symmetry": "Bg", "relative_intensity": null, "raman_active": true, "kinetic_energy": "O 57%, Mn 19%, Ge 17%"}, {"frequency_cm-1": 300, "symmetry": "Bu (⊥ b)", "relative_intensity": 4, "raman_active": false, "kinetic_energy": "O 97%"}, {"frequency_cm-1": 312, "symmetry": "Ag", "relative_intensity": null, "raman_active": true, "kinetic_energy": "O 92%"}, {"frequency_cm-1": 340, "symmetry": "Ag", "relative_intensity": null, "raman_active": true, "kinetic_energy": "Mn 36%, O 35%, Ge 29%"}, {"frequency_cm-1": 350, "symmetry": "Au (∥ b)", "relative_intensity": 24, "raman_active": false, "kinetic_energy": "O 84%"}, {"frequency_cm-1": 365, "symmetry": "Bg", "relative_intensity": null, "raman_active": true, "kinetic_energy": "O 56%, Mn 22%, Ge 21%"}, {"frequency_cm-1": 366, "symmetry": "Au (∥ b)", "relative_intensity": 2, "raman_active": false, "kinetic_energy": "O 75%, Ge 16%"}, {"frequency_cm-1": 391, "symmetry": "Au (∥ b)", "relative_intensity": 3, "raman_active": false, "kinetic_energy": "O 76%"}, {"frequency_cm-1": 400, "symmetry": "Ag", "relative_intensity": null, "raman_active": true, "kinetic_energy": "O 73%, Ge 21%"}, {"frequency_cm-1": 406, "symmetry": "Bu (⊥ b)", "relative_intensity": 11, "raman_active": false, "kinetic_energy": "O 96%"}, {"frequency_cm-1": 434, "symmetry": "Bu (⊥ b)", "relative_intensity": 35, "raman_active": false, "kinetic_energy": "Mn 45%, O 33%, Ge 21%"}, {"frequency_cm-1": 442, "symmetry": "Ag", "relative_intensity": null, "raman_active": true, "kinetic_energy": "O 80%, Mn 17%"}, {"frequency_cm-1": 450, "symmetry": "Bg", "relative_intensity": null, "raman_active": true, "kinetic_energy": "O 85%"}, {"frequency_cm-1": 465, "symmetry": "Bg", "relative_intensity": null, "raman_active": true, "kinetic_energy": "O 67%, Mn 24%"}, {"frequency_cm-1": 467, "symmetry": "Au (∥ b)", "relative_intensity": 47, "raman_active": false, "kinetic_energy": "O 65%, Mn 20%"}, {"frequency_cm-1": 495, "symmetry": "Bu (⊥ b)", "relative_intensity": 17, "raman_active": false, "kinetic_energy": "O 67%, Ge 29%"}, {"frequency_cm-1": 500, "symmetry": "Au (∥ b)", "relative_intensity": 2, "raman_active": false, "kinetic_energy": "O 65%, Ge 33%"}, {"frequency_cm-1": 532, "symmetry": "Bg", "relative_intensity": null, "raman_active": true, "kinetic_energy": "O 62%, Ge 38%"}, {"frequency_cm-1": 548, "symmetry": "Ag", "relative_intensity": null, "raman_active": true, "kinetic_energy": "O 78%, Ge 21%"}, {"frequency_cm-1": 727, "symmetry": "Bu (⊥ b)", "relative_intensity": 100, "raman_active": false, "kinetic_energy": "O 84%, Ge 16%", "motion": "stretches Ge–O"}, {"frequency_cm-1": 734, "symmetry": "Bg", "relative_intensity": null, "raman_active": true, "kinetic_energy": "O 91%", "motion": "stretches Ge–O"}, {"frequency_cm-1": 752, "symmetry": "Au (∥ b)", "relative_intensity": 12, "raman_active": false, "kinetic_energy": "O 87%", "motion": "stretches Ge–O"}, {"frequency_cm-1": 770, "symmetry": "Ag", "relative_intensity": null, "raman_active": true, "kinetic_energy": "O 85%", "motion": "stretches Ge–O"}, {"frequency_cm-1": 773, "symmetry": "Bg", "relative_intensity": null, "raman_active": true, "kinetic_energy": "O 84%, Ge 15%", "motion": "stretches Ge–O"}, {"frequency_cm-1": 795, "symmetry": "Bu (⊥ b)", "relative_intensity": 62, "raman_active": false, "kinetic_energy": "O 91%", "motion": "stretches Ge–O"}, {"frequency_cm-1": 803, "symmetry": "Ag", "relative_intensity": null, "raman_active": true, "kinetic_energy": "O 90%", "motion": "stretches Ge–O"}, {"frequency_cm-1": 807, "symmetry": "Au (∥ b)", "relative_intensity": 87, "raman_active": false, "kinetic_energy": "O 90%", "motion": "stretches Ge–O"}, {"frequency_cm-1": 814, "symmetry": "Bu (⊥ b)", "relative_intensity": 20, "raman_active": false, "kinetic_energy": "O 90%", "motion": "stretches Ge–O"}, {"frequency_cm-1": 862, "symmetry": "Ag", "relative_intensity": null, "raman_active": true, "kinetic_energy": "O 92%", "motion": "stretches Ge–O"}, {"frequency_cm-1": 903, "symmetry": "Au (∥ b)", "relative_intensity": 4, "raman_active": false, "kinetic_energy": "O 97%", "motion": "stretches Ge–O"}, {"frequency_cm-1": 905, "symmetry": "Bg", "relative_intensity": null, "raman_active": true, "kinetic_energy": "O 97%", "motion": "stretches Ge–O"}]}, "structure": {"cell": {"a": 9.854, "b": 8.716, "c": 5.597, "beta": 104.77}, "sites": [["Na", "4e", 0, 0.1967, 0.25], ["Mn", "4e", 0, 0.588, 0.25], ["Ge", "8f", 0.2083, 0.0932, 0.7564], ["O", "8f", 0.1092, 0.419, 0.1535], ["O", "8f", 0.1353, 0.0148, 0.9856], ["O", "8f", 0.1379, 0.2743, 0.6847]], "relaxed_in": "r²SCAN+U (U = 1.7 eV on Mn)", "starting_structure": "a calculated one from the Materials Project"}, "ground_state": {"method": "r²SCAN+U", "program": "dft", "energy_above_hull_meV_per_atom": 3, "magnetic_order": "ferromagnetic"}, "notes_on_the_results": {"notes": ["The second strongest line, at 807 cm⁻¹, is 87% as strong as the strongest, so a small error could make them change places.", "The Born charges, as means over directions and each element's atoms, are 1.12 for Na, 3.36 for Mn, 3.62 for Ge and −1.95 for O. A line's dipole needn't follow from the mean Born charges, since their principal values run from 2.67 to 3.83 for Mn, from 2.91 to 4.37 for Ge and from −3.61 to −1.11 for O."]}, "run_times": {"this_property": ["r²SCAN+U finite-difference Γ-point phonons with their ground state (20 atoms, 108 k-points, spin-polarised): 7.4 min on 16 vCPUs (AMD EPYC).", "r²SCAN+U single point with Berry-phase polarisation, 31 runs (20 atoms, 252 k-points, spin-polarised): 24 to 75 s each on 16 vCPUs (AMD EPYC), summing to 28 min.", "HSE06 single point (20 atoms, 40 k-points, spin-polarised): 3.0 min on 16 vCPUs (AMD EPYC).", "HSE06 DFPT permittivity and Born charges with their ground state (20 atoms, 40 k-points, further k-points of its own for the field's response, spin-polarised): 6.8 min on 32 vCPUs (Intel Xeon).", "Together these used 14 vCPU-hours."]}}